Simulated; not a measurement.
{"formula": "Zn2Ni11O13", "space_group": "Immm", "property": "surface energy and band edges", "of": {"face": "(0 1 3)", "termination": "half a plane of O, with Zn at 0.16 Å, O at 0.32 Å and Ni at 0.46 Å beneath it as cut"}, "method": {"name": "r²SCAN+U (U = 2.4 eV on Ni) on a slab", "program": "dft"}, "notes": ["The cut leaves half of one plane on each side, and a face that ends in a whole plane can have very different values.", "The cut breaks 21.6 Ni–O (2.09 to 2.10 Å) and 10.0 Zn–O (2.10 to 2.12 Å) bonds per nm², for the two new faces together.", "With a U, the d or f electrons at a face may have several states, and no other was sought.", "The slab is bare and stoichiometric. A learned potential (PET-OMat) chose its cut and starting positions, from which r²SCAN+U relaxed it, with its middle held.", "The remaining notes are on the crystal's structure and ground state.", "In our tests on oxides of divalent Mn or Ni, the gap in r²SCAN with a U was mostly too narrow, by up to 1.8 eV.", "r²SCAN+U can choose the wrong magnetic order, or give one to a crystal that really has none."], "caution": "Some of these results are doubtful; see the notes after them.", "structure": {"cell": {"a": 2.967, "b": 4.193, "c": 38.604}, "sites": [["Zn", "4i", 0, 0, 0.1537], ["Ni", "2a", 0, 0, 0], ["Ni", "4i", 0, 0, 0.0764], ["Ni", "4i", 0, 0, 0.231], ["Ni", "4i", 0, 0, 0.3076], ["Ni", "4i", 0, 0, 0.3851], ["Ni", "4i", 0, 0, 0.4617], ["O", "2d", 0.5, 0, 0.5], ["O", "4j", 0.5, 0, 0.0382], ["O", "4j", 0.5, 0, 0.1144], ["O", "4j", 0.5, 0, 0.193], ["O", "4j", 0.5, 0, 0.2694], ["O", "4j", 0.5, 0, 0.3463], ["O", "4j", 0.5, 0, 0.4234]], "relaxed_in": "r²SCAN+U (U = 2.4 eV on Ni)", "starting_structure": "a calculated one from the Materials Project", "slab": {"atoms": 260, "thickness_A": 19.9, "surface_cell": {"a": 5.93, "b": 20.36, "gamma": 94.2}}}, "values": {"surface_energy_J_per_m2": null, "ionisation_energy_eV": null, "electron_affinity_eV": null}, "ground_state": {"method": "r²SCAN+U", "program": "dft", "energy_above_hull_meV_per_atom": 18, "magnetic_order": "antiferromagnetic"}, "notes_on_the_results": {"notes": ["The slab, or the cell that it's set against, may not have kept the crystal's state of spins and orbitals, since the slab has under a quarter of that cell's gap. So its figures are unreliable, and none is given as a value."], "on_the_method": {"known_error": "None applies, since it gives no value."}}, "run_times": {"this_property": ["The learned potential PET-OMat, first guess at the structure, which DFT may not use (52 atoms): 11 s on 4 vCPUs (AMD EPYC).", "The learned potential PET-OMat, screening and relaxations of candidate slabs, 4 runs: from 12 s (at most 96 atoms) to 5.0 min (at most 173 atoms, 6 faces) on 16 vCPUs (AMD EPYC), summing to 8.4 min.", "r²SCAN+U single point, 8 runs (260 atoms, spin-polarised, cell with vacuum): from 11 min (8 k-points) to 2.5 h (30 k-points) on 32 vCPUs (Intel Xeon), summing to 5.8 h.", "r²SCAN+U single point (52 atoms, 48 k-points, spin-polarised): 1.9 min on 4 vCPUs (AMD EPYC 9R45).", "r²SCAN+U single point, 10 runs (spin-polarised): from 39 s (52 atoms, 28 k-points) to 33 min (260 atoms, 4 k-points, cell with vacuum) on 16 vCPUs, summing to 1.9 h.", "r²SCAN+U relaxation in a fixed cell, 7 runs (3 k-points, spin-polarised, cell with vacuum): from 4.7 min (156 atoms, 5 steps) to 17 min (260 atoms, 5 steps) on 16 vCPUs, summing to 75 min.", "r²SCAN+U relaxation in a fixed cell (260 atoms, 8 k-points, spin-polarised, cell with vacuum, 6 steps): 15 min on 32 vCPUs (Intel Xeon).", "r²SCAN+U single point with band energies, 3 runs (260 atoms, 8 k-points, bands at 14 k-points, spin-polarised, cell with vacuum): 25 to 42 min each on 32 vCPUs (Intel Xeon), summing to 95 min.", "r²SCAN+U single point with band energies, 2 runs (spin-polarised): 28 s (52 atoms, 20 k-points, bands at 1 k-point) and 35 min (260 atoms, 10 k-points, bands at 14 k-points, cell with vacuum) on 16 vCPUs (Intel Xeon).", "HSE06 single point with band energies (52 atoms, 15 k-points, bands at 6 k-points, spin-polarised): 2.2 min on 32 vCPUs (Intel Xeon).", "Together these used 307 vCPU-hours.", "These runs were for 6 cuts of its faces together."]}}